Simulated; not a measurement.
{"formula": "ZnVO(AsO4)", "space_group": "Pnma", "property": "magnetic ground state among collinear orders", "method": {"name": "r²SCAN", "program": "dft", "known_error": "On insulators without a U in our tests, it told rightly whether a magnet has a net moment or is an antiferromagnet in 124 of 135, missed measured ordered moments by 0.4 μB on average, and gave an order to 9 of 22 that really have none. Its competing phases and elements may have used any of our builds. Put on one zero, their energies agreed within 0.13 meV per atom in nine of ten, but about one magnetic run in fifty ended in another state."}, "notes": ["The moments are spins alone, and a site's is that within a sphere whose radius is about 0.4 of its atom's shortest bond."], "caution": "Some of these results are doubtful; see the notes after them.", "values": {"magnetic_order": "antiferromagnetic", "kind_of_order_is_decided_in_this_method": true, "net_moment_μB_per_formula_unit": 0.0, "site_moments_μB": {"V": [1.45, -1.45]}, "list_of_orders": [{"order": "the ground state's order (spins opposed in all of the V–V pairs at 3.01 Å and none at 5.88 Å)", "energy_meV_per_magnetic_atom": -7.9}, {"order": "spins opposed in all of the V–V pairs at 3.01 Å and half at 5.88 Å", "energy_meV_per_magnetic_atom": -7.0}, {"order": "spins opposed in all of the V–V pairs at 3.01 Å and all at 5.88 Å", "energy_meV_per_magnetic_atom": -6.0}, {"order": "spins opposed in half of the V–V pairs at 3.01 Å and none at 5.88 Å", "energy_meV_per_magnetic_atom": -5.1}, {"order": "parallel spins", "energy_meV_per_magnetic_atom": 0}]}, "structure": {"cell": {"a": 8.63, "b": 5.935, "c": 8.049}, "sites": [["Zn", "4c", 0.1714, 0.25, 0.3331], ["V", "4a", 0, 0, 0], ["As", "4c", 0.2028, 0.25, 0.711], ["O", "4c", 0.0815, 0.25, 0.1229], ["O", "4c", 0.0815, 0.25, 0.5502], ["O", "4c", 0.3887, 0.25, 0.6369], ["O", "8d", 0.1808, 0.0193, 0.8355]], "relaxed_in": "r²SCAN", "starting_structure": "a calculated one from the Materials Project"}, "ground_state": {"method": "r²SCAN", "program": "dft", "energy_above_hull_meV_per_atom": 79}, "notes_on_the_results": {"notes": ["By their coarse meshes of k-points, the list's energies can be several meV off.", "The crystal's relaxation began in space group P2_12_12_1 with 32 atoms in the primitive cell, and ended within 0.03 Å of the higher symmetry of space group Pnma.", "Spins are opposed in all of the V–V pairs at 2.97 Å. The spins form alternating (010) layers, 3.0 Å apart.", "This is the lowest state found from 13 collinear starts. The list's distances and energies, per V, are from rougher runs with fewer k-points, on the structure relaxed from parallel spins. With the two compared states relaxed and with the full k-points, this state lies 16.3 meV per V below parallel spins. The list leaves out further states, from −4.9 up.", "Without a U, the gap in r²SCAN of a compound with moments on an open d shell can be several times too narrow."]}}